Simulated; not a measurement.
{"formula": "La3Zn3Al", "space_group": "C2/m", "property": "electric field gradients and quadrupole couplings", "method": {"name": "r²SCAN", "program": "dft", "known_error": "In our tests on 74 crystals, 83 quadrupole couplings of various elements lay typically 10% from the measured ones, and within 25% four times in five, though small ones can be far off."}, "notes": ["The gradients are for atoms at rest. Vzz is the tensor's principal value of largest size. A coupling is the size of eQVzz/h, for the isotope's tabulated quadrupole moment Q (Stone, IAEA, INDC(NDS)-0833, 2021). A site's number counts its element's sites in the structure's order."], "caution": "Some of these results are doubtful; see the notes after them.", "structure": {"cell": {"a": 10.631, "b": 4.704, "c": 15.114, "beta": 109.62}, "sites": [["La", "4i", 0.0481, 0, 0.3867], ["La", "4i", 0.1077, 0, 0.9219], ["La", "4i", 0.2717, 0, 0.2313], ["Zn", "4i", 0.37, 0, 0.4634], ["Zn", "4i", 0.4026, 0, 0.9239], ["Zn", "4i", 0.4307, 0, 0.7663], ["Al", "4i", 0.2476, 0, 0.6028]], "relaxed_in": "r²SCAN", "starting_structure": "a calculated one from the Alexandria database"}, "values": {"sites": {"La1": {"Vzz_1e21_V_per_m2": 8.96, "asymmetry": 0.2, "isotope": "139La", "quadrupole_coupling_size_MHz": 44.6, "highest_NQR_line_MHz": 9.52}, "La2": {"Vzz_1e21_V_per_m2": 8.92, "asymmetry": 0.33, "isotope": "139La", "quadrupole_coupling_size_MHz": 44.4, "highest_NQR_line_MHz": 9.42}, "La3": {"Vzz_1e21_V_per_m2": 8.42, "asymmetry": 0.18, "isotope": "139La", "quadrupole_coupling_size_MHz": 41.9, "highest_NQR_line_MHz": 8.95}, "Zn1": {"Vzz_1e21_V_per_m2": 0.97, "asymmetry": 0.94, "isotope": "67Zn", "quadrupole_coupling_size_MHz": 2.87, "highest_NQR_line_MHz": 0.766}, "Zn2": {"Vzz_1e21_V_per_m2": 4.72, "asymmetry": 0.53, "isotope": "67Zn", "quadrupole_coupling_size_MHz": 13.9, "highest_NQR_line_MHz": 3.97}, "Zn3": {"Vzz_1e21_V_per_m2": 3.68, "asymmetry": 0.91, "isotope": "67Zn", "quadrupole_coupling_size_MHz": 10.9, "highest_NQR_line_MHz": 2.92}, "Al": {"Vzz_1e21_V_per_m2": -0.5, "asymmetry": 0.9, "Vzz_axis": "at 38° to its shortest bond (to Zn)", "isotope": "27Al", "quadrupole_coupling_size_MHz": 1.76, "highest_NQR_line_MHz": 0.473}}}, "ground_state": {"method": "r²SCAN", "program": "dft", "energy_above_hull_meV_per_atom": 31, "magnetic_order": "none"}, "notes_on_the_results": {"notes": ["By Löwdin's projections, Al's p orbital along the axis of Vzz holds 0.96 electrons, and the two across it 0.94 each on average. These counts move charge from anions to cations, so they compare only between sites with like neighbours, and to about 0.03 electron. In our tests an imbalance of under 0.2 electron followed the gradient poorly.", "At La1, La2, La3, Zn1, Zn2 and Zn3, a coarser mesh of k-points may change the gradient by up to a quarter, or by 0.04 × 10²¹ V/m² where it is small.", "Where the asymmetry is near 1, Vzz's sign and axis say little."]}, "run_times": {"this_property": ["r²SCAN single point with electric field gradients, 2 runs (14 atoms): 20 s (288 k-points) and 39 s (648 k-points) on 16 vCPUs (AMD EPYC).", "r²SCAN single point (14 atoms, 288 k-points): 28 s on 16 vCPUs (AMD EPYC).", "Together these used 23 vCPU-minutes."]}}